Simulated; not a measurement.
{"formula": "Cu5AuZn4", "space_group": "P4/mmm", "property": "Mössbauer parameters", "of": {"nucleus": "197Au"}, "method": {"name": "r²SCAN", "program": "dft", "known_error": "In our tests on ten salts, and no alloy, its splittings missed the measured ones by 0.4 mm/s on average, and by as much where they were small."}, "notes": ["The parameters are for atoms at rest. They are calculated with harder PAW data than usual. Velocities are for the γ ray of 77.3 keV.", "The values leave out spin–orbit coupling."], "structure": {"cell": {"a": 2.964, "c": 14.626}, "sites": [["Cu", "1a", 0, 0, 0], ["Cu", "2g", 0, 0, 0.1945], ["Cu", "2g", 0, 0, 0.3858], ["Au", "1d", 0.5, 0.5, 0.5], ["Zn", "2h", 0.5, 0.5, 0.0971], ["Zn", "2h", 0.5, 0.5, 0.2914]], "relaxed_in": "r²SCAN", "starting_structure": "a calculated one from the Alexandria database"}, "values": {"sites": {"Au": {"isomer_shift_mm_per_s": null, "quadrupole_splitting_mm_per_s": 0}}}, "ground_state": {"method": "r²SCAN", "program": "dft", "energy_above_hull_meV_per_atom": 25, "magnetic_order": "none"}, "notes_on_the_results": {"notes": ["At Au the isomer shift comes out as +1.52 mm/s.", "By Löwdin's projections, Au's d orbitals hold 9.77 electrons. These counts move charge from anions to cations, so they compare only between sites with like neighbours, and to about 0.03 electron.", "The isomer shift is against a source in Pt, from the density at the nucleus by a straight line that is fitted to the measured shifts of 12 sites. It misses those by nearly a fifth of their range, so the shift isn't given as a value."]}, "run_times": {"this_property": ["r²SCAN single point with electric field gradients (10 atoms, 3,136 k-points, 800 eV cutoff): 74 s on 16 vCPUs (AMD EPYC).", "r²SCAN single point with electric field gradients (10 atoms, 1,350 k-points, 800 eV cutoff): 1.9 min on 4 vCPUs (AMD EPYC).", "r²SCAN single point (10 atoms, 676 k-points): 18 s on 4 vCPUs (AMD EPYC).", "Together these used 29 vCPU-minutes."]}}